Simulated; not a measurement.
{"property": "core-level binding energies and their shifts (XPS)", "surface": "bare bixbyite In₂O₃(111)", "species": "HfCp(NMe2)3 ((cyclopentadienyl)tris(dimethylamido)hafnium), adsorbed whole. Its Hf is bonded to 1 O of the surface; 2 of its N are each bonded to 1 In of the surface.", "structure_from": "r²SCAN+rVV10 in our DFT code relaxed it, after a search with a learned potential. It's the lowest structure found in which the adsorbate stays whole, and its reactions, which may lead lower, weren't searched for. In that functional it lies at -2.70 eV from the clean slab and the free adsorbate.", "series": ["Core levels after adsorption of compounds of Hf on bare bixbyite In₂O₃(111), changing the ligands", "Core levels after adsorption of HfCp(NMe2)3 on bare oxides, changing the oxide", "Core levels after adsorption of HfCp(NMe2)3 on bixbyite In₂O₃(111), changing how the surface is ended"], "slab": "The slab was cut from the bulk crystal, with 3 trilayers, of which the lowest is held. Its back is bare and relaxed. Here its cell has 72 O, 48 In, Hf, 11 C, 23 H and 3 N in all, on 1.78 nm², which makes 0.56 of the added species per nm².", "definition": "A binding energy is the energy that takes one electron out of that atom's core shell, with the other electrons relaxed and the nuclei held, as in the main line of an X-ray photoelectron spectrum (XPS). It counts from the clean face's vacuum level, with the substrate's own lines held where they are on the clean face, as spectra are aligned in practice. A measured spectrum counts from the sample's Fermi level, and so lies several eV lower, so it's the distances between the lines here, the substrate's included, that compare with one. A shift is this line less the other, so that a positive one is a higher binding energy. Its initial-state part is the change in the depth of the shell's Kohn–Sham level without a hole, and its final-state part is the rest, which is negative where the hole is better screened. Satellites, multiplets and vibrations are left out.", "method": "Plane-wave PAW DFT in VASP 6.6.1, in r²SCAN, HSE06 and PBEsol, all on that one structure, with a cutoff of 450 eV, real-space projectors, Gaussian smearing of 0.05 eV, the Γ point, and the Coulomb kernel cut off across the vacuum. The PAW files are O, In_d, Hf_sv_GW, C, H and N_GW. Each energy is the difference of two self-consistent total energies, with and without the hole (ΔSCF). The hole is spherical and has no spin, and the rest of the core is frozen. The runs have no spin. The electron leaves the slab. Our own classical correction turns the thin slab, with a hole in every cell, into a thick solid with one hole. It treats the hole as a charge in a layered dielectric (after Komsa and Pasquarello, Phys. Rev. Lett. 110, 095505, 2013), whose permittivity is the slab's own answer to a field in r²SCAN. With a hole the bands' fillings are held, with few or no empty bands, so VASP's warnings of too few bands and of their order are expected. The energy is minimised until a step gains under 3 meV, or for at most 16 steps (twice, if those still gain over 30), in PBEsol from the ground state's orbitals, and then in each other functional from the last one's. That aims at the state which grows out of the ground state, though where the hole pulls an empty level down, electrons can drift into it. Charges are Bader's, from critic2, and count the hole's own. They're only a rough guide to a shift, since a hole makes its atom's basin swell, and the border between two atoms of one element moves easily. So a species' gain of Bader electrons overstates what the hole draws from the slab, most of all where its atom is bonded to the surface. A bond here is a distance within about 0.4 Å of the sum of two covalent radii.", "scale": "The calculation gives only differences, so each functional is made to match one measured line of each element, which no shift depends on: Hf 4f7/2 at 14.2 eV from the Fermi level in hafnium (as given by the X-Ray Data Booklet), with HSE06 made to match r²SCAN on HfCl4 gas instead; N 1s at 405.52 eV in NH3 gas (as given by Jana and Herbert, 2023); C 1s at 290.84 eV in CH4 gas (as given by Wang and Chong, 2025); In 3d5/2 at 443.9 eV from the Fermi level in indium (as given by the X-Ray Data Booklet), with HSE06 made to match r²SCAN on InMe3 gas instead; O 1s at 539.9 eV in H2O gas (as given by Ozaki et al., 2016). ", "known_errors": "Our lab check was on OH, water and small molecules on oxides, half of them on TiO₂. r²SCAN missed 14 measured shifts between two lines of one element in one sample by 0.30 eV on average, or 11% of their mean size (HSE06 by 0.31 eV and PBEsol by 0.29 eV), and by 1.1 at most, and had the right sign in 14 of the 14 of 0.2 eV or more. It missed 4 distances between lines of unlike elements by 0.34 eV on average, or 0.16% (HSE06 by 0.26 eV and PBEsol by 0.53 eV), and by 0.5 at most. That met our own marks. It had no case like this one, with such a species on this sort of substrate, so these values' errors may be larger. A transition metal's own line in a compound is less sure: r²SCAN missed 6 measured shifts of Ti, Cr, Fe and Co between gases by 0.45 eV on average, or 18% (HSE06 by 0.30 eV). The scale of Hf and In is set in a metallic crystal, and carries over to other materials less well. On such scales r²SCAN's binding energies of gases were off from measurements by -0.1 to +0.1 eV for Sn, -1.2 to -0.3 eV for Ti, -1.1 to -0.3 eV for Cr, +0.3 to +0.4 eV for Fe and +0.2 to +0.9 eV for Co (at most 0.3%), and no other element was tested. A distance between such a line and another element's has that error too, and shifts between like compounds should be surer. On the molecules by which we chose the PAW files, r²SCAN's shifts differed on average from those of all-electron PySCF, whose whole core relaxes, by 0.04 eV for Hf (2%; 3 molecules; 0.25 eV in the final-state part alone), 0.04 eV for N (1%; 8 molecules; 0.02 eV in the final-state part alone), 0.05 eV for C (1%; 10 molecules; 0.03 eV in the final-state part alone), 0.04 eV for In (2%; 3 molecules; 0.08 eV in the final-state part alone) and 0.03 eV for O (2%; 8 molecules; 0.05 eV in the final-state part alone). In tests on a few insulators and semiconductors, a line moved by 0.03 eV on average and 0.16 at most with the holes twice as far apart, at the same coverage (21 holes, in PBEsol); by 0.03 eV on average and 0.10 at most with a thicker slab (9 holes, in PBEsol); by 0.01 eV on average and 0.08 at most with a finer k-mesh (15 holes, in PBEsol); by 0.03 eV on average and 0.13 at most with a cutoff of 600 eV and exact projectors (9 holes, in r²SCAN). Between our thin slabs of one compound, the distance of the substrate's own lines from each other varies by up to about 0.4 eV (0.7 in SrTiO₃). No shift of a surface species from a free molecule was checked against measurements, and such a one also has the error of the face's vacuum level. The lines are for this coverage, and include the field of the species in the other cells. In three PBEsol tests outside metals, a quarter of the coverage moved a line by 0.14 to 0.37 eV, or 14 to 27% of the species' change to the vacuum level. A line also depends on its structure: bonds 0.02 Å shorter moved one molecule's Hf 4f by 0.22 eV.", "substrate": {"about": "Its own lines are of a hole on one atom near the clean slab's middle, which is only 4 Å under its outermost atoms, moved by their initial-state shifts to the mean of that element's atoms there.", "binding_energy_eV": {"In 3d5/2": {"r²SCAN": 449.37, "HSE06": 449.38, "PBEsol": 449.3}, "O 1s": {"r²SCAN": 534.94, "HSE06": 534.9, "PBEsol": 535.11}}, "standard_deviation_of_those_atoms'_levels_in_r²SCAN_eV": {"In": 0.1, "O": 0.14}, "electronic_permittivity_in_the_slab's_middle_in_r²SCAN": 4.5, "change_of_the_vacuum_level_from_the_clean_face's_in_r²SCAN_eV": -0.71}, "lines": [{"line": "Hf 4f7/2", "atom": "Hf1", "which_is": "Hf in HfCp(NMe2)3, bonded to 3 N and 5 C, and to O of the surface", "atoms_like_it_with_itself": 1, "bond_lengths_ang": {"N": [2.04, 2.25, 2.27], "C": [2.57, 2.59, 2.6, 2.62, 2.64], "surface O": [2.2]}, "height_over_the_clean_face's_outermost_heavy_atom_ang": 1.9, "binding_energy_eV": {"r²SCAN": 21.55, "HSE06": 21.5, "PBEsol": 21.27}, "shifts": [{"from": "free HfCp(NMe2)3's Hf bonded to 3 N and 5 C", "eV": {"r²SCAN": 1.11, "HSE06": 1.11, "PBEsol": 1.1}, "initial-state_part_in_r²SCAN_eV": 2.14, "final-state_part_in_r²SCAN_eV": -1.03}], "in_r²SCAN": {"bader_charge_without_and_with_the_hole_e": [2.35, 2.29], "species'_gain_of_bader_electrons_with_the_hole": 0.26, "correction_for_the_hole's_images_already_included_eV": 2.08}}, {"line": "N 1s", "atom": "N2", "which_is": "N in HfCp(NMe2)3, bonded to 2 C and Hf, and to In of the surface", "atoms_like_it_with_itself": 2, "bond_lengths_ang": {"C": [1.47, 1.47], "Hf": [2.27], "surface In": [2.32]}, "height_over_the_clean_face's_outermost_heavy_atom_ang": 1.3, "binding_energy_eV": {"r²SCAN": 403.73, "HSE06": 403.78, "PBEsol": 403.9}, "shifts": [{"from": "free HfCp(NMe2)3's N bonded to 2 C and Hf (the mean of 3 such atoms, at 402.88 eV in r²SCAN, which lie from 402.71 to 402.98)", "eV": {"r²SCAN": 0.85, "HSE06": 0.9, "PBEsol": 0.82}, "initial-state_part_in_r²SCAN_eV": 2.04, "final-state_part_in_r²SCAN_eV": -1.19}], "in_r²SCAN": {"bader_charge_without_and_with_the_hole_e": [-1.26, -1.2], "species'_gain_of_bader_electrons_with_the_hole": 0.23, "range_of_the_like_atoms'_initial-state_shifts_from_this_one_eV": [0.0, 0.08], "correction_for_the_hole's_images_already_included_eV": 1.99}}, {"line": "C 1s", "atom": "C3", "which_is": "C in HfCp(NMe2)3, bonded to 3 H and N", "atoms_like_it_with_itself": 1, "bond_lengths_ang": {"H": [1.09, 1.1, 1.1], "N": [1.44]}, "height_over_the_clean_face's_outermost_heavy_atom_ang": 2.7, "binding_energy_eV": {"r²SCAN": 290.45, "HSE06": 290.43, "PBEsol": 290.46}, "shifts": [{"from": "free HfCp(NMe2)3's C bonded to 3 H and N", "eV": {"r²SCAN": -0.3, "HSE06": -0.34, "PBEsol": -0.27}, "initial-state_part_in_r²SCAN_eV": 0.63, "final-state_part_in_r²SCAN_eV": -0.93}], "in_r²SCAN": {"bader_charge_without_and_with_the_hole_e": [0.38, -0.75], "species'_gain_of_bader_electrons_with_the_hole": 0.13, "correction_for_the_hole's_images_already_included_eV": 2.12}}, {"line": "C 1s", "atom": "C4", "which_is": "C in HfCp(NMe2)3, bonded to 3 H and N", "atoms_like_it_with_itself": 5, "bond_lengths_ang": {"H": [1.09, 1.1, 1.1], "N": [1.46]}, "height_over_the_clean_face's_outermost_heavy_atom_ang": 1.4, "binding_energy_eV": {"r²SCAN": 291.07, "HSE06": 291.1, "PBEsol": 290.99}, "shifts": [{"from": "free HfCp(NMe2)3's C bonded to 3 H and N", "eV": {"r²SCAN": 0.31, "HSE06": 0.33, "PBEsol": 0.26}, "initial-state_part_in_r²SCAN_eV": 1.48, "final-state_part_in_r²SCAN_eV": -1.17}], "in_r²SCAN": {"bader_charge_without_and_with_the_hole_e": [0.37, -0.79], "species'_gain_of_bader_electrons_with_the_hole": 0.15, "range_of_the_like_atoms'_initial-state_shifts_from_this_one_eV": [-0.4, 0.24], "correction_for_the_hole's_images_already_included_eV": 1.99}}, {"line": "N 1s", "atom": "N5", "which_is": "N in HfCp(NMe2)3, bonded to 2 C and Hf", "atoms_like_it_with_itself": 1, "bond_lengths_ang": {"C": [1.44, 1.45], "Hf": [2.04]}, "height_over_the_clean_face's_outermost_heavy_atom_ang": 2.1, "binding_energy_eV": {"r²SCAN": 402.78, "HSE06": 402.76, "PBEsol": 403.0}, "shifts": [{"from": "free HfCp(NMe2)3's N bonded to 2 C and Hf (the mean of 3 such atoms, at 402.88 eV in r²SCAN, which lie from 402.71 to 402.98)", "eV": {"r²SCAN": -0.09, "HSE06": -0.11, "PBEsol": -0.08}, "initial-state_part_in_r²SCAN_eV": 0.96, "final-state_part_in_r²SCAN_eV": -1.05}], "in_r²SCAN": {"bader_charge_without_and_with_the_hole_e": [-1.27, -1.2], "species'_gain_of_bader_electrons_with_the_hole": 0.16, "correction_for_the_hole's_images_already_included_eV": 2.08}}, {"line": "C 1s", "atom": "C6", "which_is": "C in HfCp(NMe2)3, bonded to H, 2 C and Hf", "atoms_like_it_with_itself": 5, "bond_lengths_ang": {"H": [1.08], "C": [1.4, 1.41], "Hf": [2.6]}, "height_over_the_clean_face's_outermost_heavy_atom_ang": 4.4, "binding_energy_eV": {"r²SCAN": 289.98, "HSE06": 290.04, "PBEsol": 290.06}, "shifts": [{"from": "free HfCp(NMe2)3's C bonded to H, 2 C and Hf", "eV": {"r²SCAN": 0.05, "HSE06": 0.01, "PBEsol": 0.07}, "initial-state_part_in_r²SCAN_eV": 0.92, "final-state_part_in_r²SCAN_eV": -0.87}], "in_r²SCAN": {"bader_charge_without_and_with_the_hole_e": [-0.18, -1.26], "species'_gain_of_bader_electrons_with_the_hole": 0.19, "range_of_the_like_atoms'_initial-state_shifts_from_this_one_eV": [-0.05, 0.08], "correction_for_the_hole's_images_already_included_eV": 2.23}}, {"line": "In 3d5/2", "atom": "In7", "which_is": "surface In bonded to 5 O, and to N of the species", "atoms_like_it_with_itself": 2, "bond_lengths_ang": {"O": [2.15, 2.16, 2.19, 2.2, 2.31], "species N": [2.32]}, "height_over_the_clean_face's_outermost_heavy_atom_ang": -1.0, "binding_energy_eV": {"r²SCAN": 449.47, "HSE06": 449.49, "PBEsol": 449.38}, "shifts": [{"from": "the substrate's own line", "eV": {"r²SCAN": 0.11, "HSE06": 0.1, "PBEsol": 0.08}, "initial-state_part_in_r²SCAN_eV": 0.12, "final-state_part_in_r²SCAN_eV": -0.01}], "in_r²SCAN": {"bader_charge_without_and_with_the_hole_e": [1.9, 2.3], "correction_for_the_hole's_images_already_included_eV": 1.83}}, {"line": "O 1s", "atom": "O8", "which_is": "surface O bonded to 3 In, and to Hf of the species", "atoms_like_it_with_itself": 1, "bond_lengths_ang": {"In": [2.16, 2.22, 2.25], "species Hf": [2.2]}, "height_over_the_clean_face's_outermost_heavy_atom_ang": -0.2, "binding_energy_eV": {"r²SCAN": 535.12, "HSE06": 535.07, "PBEsol": 535.31}, "shifts": [{"from": "the substrate's own line", "eV": {"r²SCAN": 0.18, "HSE06": 0.17, "PBEsol": 0.2}, "initial-state_part_in_r²SCAN_eV": 0.11, "final-state_part_in_r²SCAN_eV": 0.07}], "in_r²SCAN": {"bader_charge_without_and_with_the_hole_e": [-1.29, -0.83], "correction_for_the_hole's_images_already_included_eV": 1.88}}], "agreement_of_the_functionals": {"shifts_whose_sign_they_agree_on": 5, "shifts_whose_sign_they_disagree_on": 0, "other_shifts_within_0.1_eV_of_zero_in_one_or_more": 3, "their_mean_span": "0.05 eV, or 13% of the shifts' mean size"}, "clean_face's_top_atoms'_binding_energies_in_r²SCAN_eV": ["O bonded to 3 In, 0.0 Å deep: 534.11", "In bonded to 6 O, 0.8 Å deep: 448.85", "In bonded to 6 O, 1.1 Å deep: 449.18", "In bonded to 5 O, 0.9 Å deep: 449.55", "O bonded to 4 In, 1.8 Å deep: 534.76", "O bonded to 3 In, 0.4 Å deep: 534.51", "O bonded to 3 In, 0.5 Å deep: 534.94"], "structure": {"about": "In Å, with z along the outward normal. The atoms with lines are numbered, and the rest of the species and the slab's nearest atoms follow.", "cell_ang": [[14.324, 0.0, 0.0], [-7.162, 12.405, 0.0], [0.0, 0.0, 23.0]], "atoms": ["Hf1 0.00 0.00 0.00", "N2 2.03 0.78 -0.64", "C3 -2.92 1.21 0.80", "C4 0.25 -3.27 -0.47", "N5 -1.60 1.24 0.21", "C6 -0.68 -0.23 2.50", "In7 1.52 1.22 -2.86", "O8 -0.34 0.36 -2.14", "C 0.42 0.65 2.51", "C -0.23 -1.49 2.08", "C 1.17 -1.40 1.83", "C 1.56 -0.09 2.12", "H 0.41 1.69 2.79", "H -1.70 0.02 2.76", "H -0.84 -2.38 2.01", "H 1.82 -2.21 1.55", "H 2.57 0.29 2.09", "C -0.99 2.54 0.37", "H -2.91 1.54 1.85", "H -3.61 1.87 0.26", "H -3.35 0.21 0.76", "H 0.03 2.56 -0.05", "H -1.54 3.30 -0.21", "H -0.93 2.86 1.42", "N -0.46 -2.04 -0.83", "C -1.90 -2.24 -0.59", "H 1.32 -3.18 -0.72", "H 0.18 -3.51 0.59", "H -0.16 -4.12 -1.02", "H -2.11 -2.60 0.42", "H -2.46 -1.32 -0.76", "H -2.30 -3.01 -1.28", "C 3.01 -0.31 -0.58", "C 2.67 1.98 -0.07", "H 3.82 -0.16 -1.32", "H 3.50 -0.39 0.39", "H 2.54 -1.27 -0.80", "H 2.94 1.85 0.98", "H 2.03 2.85 -0.17", "H 3.62 2.20 -0.60", "O 3.45 1.87 -3.51", "O 1.18 1.23 -5.02", "O 1.34 3.36 -2.40", "In -2.31 0.98 -2.95", "O -1.97 2.99 -2.37", "In -0.25 -1.67 -3.10", "O 1.84 -1.03 -3.30", "O -3.96 0.07 -1.88", "O -0.43 -3.77 -3.44", "O -0.41 -6.29 -2.39", "O 5.27 3.42 -2.23", "In 5.43 1.35 -2.87", "O -3.61 -3.76 -3.53", "O 5.00 -0.57 -3.75", "In -4.19 -1.78 -2.90", "In 3.59 -2.16 -3.25", "In 1.18 -5.24 -3.27", "In -2.09 -5.22 -3.06", "In 3.33 4.04 -2.78", "O -2.28 -1.13 -3.69", "In -0.46 4.39 -2.81", "O 6.90 0.20 -1.89", "O 8.77 3.15 -1.88", "O 3.04 -4.30 -3.25"]}, "run_times": ["the ground state of a slab in VASP, in PBEsol and then r²SCAN and then HSE06, with its answer to a field (158 atoms): 4,720 s on 16 vCPUs (AMD EPYC).", "a core hole of a slab in VASP, in PBEsol and then r²SCAN and then HSE06, 8 runs (158 atoms): 2,402 to 3,956 s each on 16 vCPUs (AMD EPYC, Intel Xeon)."]}